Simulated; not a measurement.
{"title": "Selective deposition: binding and first reactions of Ru(EtCp)(dmpd) [(2,4-dimethylpentadienyl)(ethylcyclopentadienyl)ruthenium] on β-Si₃N₄(0001) with 6.0 OH and 6.0 NH per nm²", "notation": "A star marks what is bound to the surface. EtCp is ethylcyclopentadienyl and dmpd is 2,4-dimethylpentadienyl.", "series": [{"series": "Selective deposition: Ru(EtCp)(dmpd) [(2,4-dimethylpentadienyl)(ethylcyclopentadienyl)ruthenium] on each surface", "what_changes": "the surface"}, {"series": "Selective deposition: each precursor on β-Si₃N₄(0001) with 6.0 OH and 6.0 NH per nm²", "what_changes": "the precursor"}], "method": {"slab": "The slab was cut from the bulk crystal, with five atomic planes. Its lowest layers are held at the bulk's places, and their cut bonds are capped with H. Its top was annealed with the learned potential PET-MAD-S 1.6, and r²SCAN+rVV10 then chose among several forms. For this record DFT relaxed all but the 60 held atoms of the slab's 150 (Si₄₅N₆₀H₃₆O₉), in a periodic cell of 13.16 by 13.16 Å at 120° (1.50 nm²) that is 30 Å high.", "dft": "Plane-wave PAW DFT, with a cutoff of 540 eV (around which the plane waves fade out), the Γ point alone, Gaussian smearing of 0.01 eV and a dipole correction. Each gas is one molecule in a box, at the same cutoff. Structures were converged on r²SCAN+rVV10's own forces, to 0.03 eV/Å unless a doubt says otherwise, by our optimiser, in which a learned potential only chooses the next point. Each energy is then a single point with a search for lower electronic states, magnetic ones included. The values in HSE06-D3(BJ), optB88-vdW, rev-vdW-DF2 and ωB97M-V are such single points on r²SCAN+rVV10's structures, and not those methods' own minima or saddles.", "search_for_poses": "Poses of the whole molecule were proposed by the learned potential PET-MAD-S 1.6.0 and another learned potential, from 240 starts and by brief heating. DFT relaxed 7 of the lowest. The bound state is the lowest that stayed whole, of those and of the reactions' own starts, and a lower one may exist.", "search_for_reactions": "The sorts of reaction were chosen by rule, from the molecule's groups and the face's sites. Each was searched with the potential PET-MAD (PET-MAD-S 1.6, learned from r²SCAN without spin), with D3(BJ) added, from many docked starts at a few sites of each kind and from the lowest poses, by climbing from half-made bonds and by driving them. A second search with a learned potential proposed further paths. DFT followed the likeliest paths of the likeliest sorts, going by their tops and by how firmly their products are held. A product is its own path's, and a lower one may lie at another site. A saddle has a negative curvature in DFT, and was followed down on both sides. No barrier was searched for between the gas, the bound state and a path's own start. A lower path, or another reaction altogether, may exist.", "warnings": "The optimiser's points go through the program's interface for dynamics, which can warn of a trajectory's energy whenever the search jumps to an unrelated structure. A real change of electronic state at a given structure shows against its single point, and is then listed as a doubt.", "states": "All of these are r²SCAN+rVV10's, unless a key names another method. An atom's number is its place in the cell, and a bonded neighbour is any atom within about 1.3 times the sum of the covalent radii, which at a saddle can be a mere contact. Energies count from the surface before the step, with any arriving gas far away. An imaginary wavenumber is from DFT's curvature along a direction that the optimiser's model gave, so its size is a lower limit. A slab's gap and edges are those of the whole thin slab at its k-points, surface states and underside included, so they aren't the material's own. Where a molecule has no bound empty level, its LUMO is a state of its box. The dipole is the whole cell's, and is positive where its positive end is on top. Lists of vibrations hold the other atoms still, and so can give a smaller imaginary one. Positions are those of the molecule and the atoms that hold it, with the vacuum along +z."}, "known_errors": ["This method's transition states missed our check against measurements: r²SCAN+rVV10 put 18 of 19, mostly of small molecules on silicon and metals, lower against the gas than experiments do, and was off by 0.38 eV on average (76% of their mean size, or 3.7 decades in a rate at 250 °C), and rev-vdW-DF2 by 0.30 eV (59%). A second check judged r²SCAN+rVV10's mean errors by pass marks that we fixed beforehand. Its measurements are mostly of small molecules, and its desorptions mostly of weakly bound ones, near 200 K. The 55 free-energy barriers to desorption from metals were 22% off, mostly too high, which passes, but is no better than guessing one value for all (rev-vdW-DF2 was 30% off, mostly too low, and misses). Without Au and Ag r²SCAN+rVV10's error is 32%, which would miss. The 31 on bare oxides and graphite were 18% off, which passes (rev-vdW-DF2 was 29% off, and misses). The 20 prefactors of desorption were 1.5 decades off, mostly too high, which only just passes, but is no better than guessing one value for all. The 16 free-energy barriers to a first reaction on metals were 26% off, mostly too low, which misses (rev-vdW-DF2 was 26% off, mostly too low, and misses). The 14 free-energy barriers to a layer's decomposition on metals were 51% off, mostly too high, which misses, and is no better than guessing one value for all (rev-vdW-DF2 was 50% off, and misses). The worst was four times too high, in a perfect layer that left its fragments no free site, and 3 more layers gave no value. The 10 chances that a precursor reacts at a collision were 4.2 decades off, too high in 8, which misses, and is no better than guessing one value for all (rev-vdW-DF2 was 4.0 decades off, too high in 8, and misses). About half of those references are our estimates from the dose that saturates a face, whereas the calculation is for its best site. The 12 chances that H₂ or CH₄ reacts at a collision with a metal were 1.6 decades off, too high in 12, which passes (rev-vdW-DF2 was 1.0 decades off, too high in 10, and passes). The 43 full layers' densities were 27% off, which misses. On metals the outcome was right for 42 of 43 molecules that react on heating, and 18 of 27 that leave whole, which misses. Another 5 of its slowest cases hadn't ended. No rate was checked for a precursor of Mo, Ru or Hf, on a native oxide, or for any precursor on a layer.", "In r²SCAN+rVV10, 39 bound states moved by 0.02 eV on average (1% of the binding), and by 0.2 eV at most. The tops of 34 fastest reactions moved by 0.11 eV (11% of the barrier): four were lower by 0.1 to 0.5 eV, and three were higher, the worst by 0.8 and 1.2 eV. Once a slower reaction's top fell by 0.5 eV, which made it the fastest. Both searches share their potentials and their rules for sites, so they can miss the same path.", "Outside the rates, energies are electronic ones, extrapolated to no smearing, with no zero-point, thermal or entropy terms and no spin–orbit coupling. They hold for this slab and coverage, and the slab's size wasn't varied for this case.", "The face is one ideal slab, without steps, defects or impurities other than any that its description names, and it carries one such molecule in each cell.", "These are calculated steps on ideal slabs, and no forecast of whether or where a film grows, even where the methods agree. A rule that we built on such steps called 22 of 50 published cases of selective deposition rightly (44%), where always saying “no selectivity” gets 25.", "The hydroxylated Si₃N₄ slab isn't in its lowest form. The values here count from the slab as it was prepared, unless they say otherwise."], "binding": {"value": {"quantity": "adsorption energy, which is negative where it binds. With its sign turned it's the barrier to desorption, if none lies in the way of adsorption", "eV": {"r²SCAN+rVV10": -1.01, "HSE06-D3(BJ)": -1.06, "optB88-vdW": -1.14, "rev-vdW-DF2": -0.87, "ωB97M-V": -1.1}, "agreement": "The slab's 5 methods with dispersion agree on the sign, and span 0.27 eV, or 27% of r²SCAN+rVV10's value."}, "relaxed_poses_above_the_lowest_in_r²SCAN+rVV10_eV": "0.00, 0.02, 0.02, 0.04, 0.25, 0.30, 0.33. These are the relaxations' own energies, before any search for a lower magnetic state.", "shortest_distances_Å": {"its Ru to the face's H": 2.46}, "states": {"the surface alone": {"bonded_neighbours_Å": {"H136": "O133 0.97"}, "bader_charges_e": {"H136": 0.61}, "gap_eV": {"r²SCAN+rVV10": 4.69, "HSE06-D3(BJ)": 5.07}, "band_edges_from_the_vacuum_eV": {"r²SCAN+rVV10": {"highest_filled": -6.61, "lowest_empty": -1.92}, "HSE06-D3(BJ)": {"highest_filled": -7.25, "lowest_empty": -2.17}}, "dipole_e_Å": -1.2}, "the free molecule": {"bonded_neighbours_Å": {"Ru151": "10 C at 2.15 to 2.25", "C174": "H184 1.08, H185 1.09, C172 1.43, Ru151 2.16"}, "bader_charges_e": {"Ru151": 0.73, "C174": -0.12}, "homo_lumo_gap_eV": {"r²SCAN+rVV10": 3.93, "HSE06-D3(BJ)": 4.75}}, "the bound molecule": {"bonded_neighbours_Å": {"H136": "O133 0.99", "Ru151": "10 C at 2.15 to 2.24", "C174": "H184 1.08, H185 1.09, C172 1.43, Ru151 2.18"}, "bader_charges_e": {"H136": 0.61, "Ru151": 0.7, "C174": -0.14, "sum over the atoms from the gas": 0.08}, "gap_eV": {"r²SCAN+rVV10": 3.81, "HSE06-D3(BJ)": 4.2}, "dipole_e_Å": -0.43}}, "vibrations": {"method": "r²SCAN+rVV10, harmonic, with imaginary wavenumbers written as negative", "moving_atoms": "C14H20Ru", "zero_point_energy_less_the_reactants_eV": 0.04, "wavenumbers_per_cm": [3232, 3223, 3213, 3202, 3181, 3171, 3124, 3112, 3106, 3104, 3094, 3089, 3087, 3076, 3075, 3054, 3022, 3013, 3010, 3010, 1523, 1509, 1506, 1496, 1491, 1488, 1487, 1477, 1476, 1470, 1460, 1420, 1406, 1397, 1394, 1392, 1388, 1385, 1376, 1325, 1304, 1283, 1243, 1230, 1208, 1088, 1078, 1063, 1061, 1054, 1050, 1044, 1042, 1030, 1013, 1002, 993, 980, 937, 935, 914, 895, 888, 880, 861, 841, 828, 823, 815, 808, 790, 682, 618, 611, 603, 568, 541, 475, 450, 448, 441, 430, 407, 381, 345, 329, 310, 259, 248, 232, 216, 212, 194, 178, 153, 123, 122, 89, 59, 58, 51, 39, 26, 21, 21]}, "positions_Å": "O133 2.14 1.32 14.25; H136 1.98 1.55 15.20; Ru151 1.85 1.50 17.66; C152 3.36 0.24 18.69; C153 3.43 -0.04 17.29; C154 4.65 0.09 16.44; C155 5.69 -0.98 16.76; C156 2.15 -0.55 16.90; C157 1.30 -0.58 18.05; C158 2.06 -0.10 19.16; H159 4.17 0.64 19.29; H160 4.35 0.03 15.39; H161 5.10 1.08 16.58; H162 5.27 -1.98 16.62; H163 6.03 -0.90 17.79; H164 6.56 -0.88 16.11; H165 1.89 -0.90 15.92; H166 0.29 -0.94 18.08; H167 1.71 -0.01 20.18; C168 0.14 2.32 16.60; C169 0.07 2.66 17.99; C170 -1.10 2.21 18.83; C171 1.15 3.32 18.64; C172 2.46 3.52 18.11; C173 3.57 3.88 19.06; C174 2.75 3.26 16.73; H175 -0.64 1.64 16.28; H176 0.39 3.08 15.88; H177 -1.53 1.30 18.43; H178 -1.88 2.97 18.81; H179 -0.82 2.04 19.87; H180 1.06 3.44 19.72; H181 3.37 3.54 20.08; H182 3.70 4.97 19.08; H183 4.51 3.45 18.73; H184 2.14 3.70 15.95; H185 3.81 3.24 16.48"}, "reactions": [{"sort": "exchange of its dmpd with the face's O–H", "equation": "O–H* + Ru(EtCp)(dmpd) → O–Ru(EtCp)* + Hdmpd", "reacting_bonds": {"where_the_path's_search_began": "at an OH bonded to one Si, with that group's own hydrogen, from a start that also touches an OH bonded to one Si", "bonds_to_form": ["H144–C168", "Ru151–O141"], "bonds_to_break": ["O141–H144"], "pairs_that_the_search_drew_together": ["Ru151–O135"], "bonds_free_to_break_or_stay": ["Ru151–C168", "Ru151–C169", "Ru151–C171", "Ru151–C172", "Ru151–C174"]}, "outcome": "Two saddles were found on the path. The product has a lower form, which DFT relaxed from another start, and the way to it wasn't calculated.", "doubts": ["Some of these results are doubtful; see the notes after them."], "values": [{"quantity": "barrier, from the bound molecule to the highest saddle", "eV": {"r²SCAN+rVV10": 1.09, "HSE06-D3(BJ)": 1.19, "optB88-vdW": 0.97, "rev-vdW-DF2": 1.02, "ωB97M-V": 1.27}, "agreement": "The slab's 5 methods with dispersion span 0.30 eV, or 28% of r²SCAN+rVV10's value."}, {"quantity": "energy of the highest saddle, from the reactants apart", "eV": {"r²SCAN+rVV10": 0.08, "HSE06-D3(BJ)": 0.13, "optB88-vdW": -0.17, "rev-vdW-DF2": 0.15, "ωB97M-V": 0.16}, "agreement": "The slab's 5 methods with dispersion disagree on the sign, and span 0.33 eV, about a value near zero."}, {"quantity": "reaction energy with all the products on the surface, from the reactants apart", "eV": {"r²SCAN+rVV10": -0.44, "HSE06-D3(BJ)": -0.31, "optB88-vdW": -0.63, "rev-vdW-DF2": -0.26, "ωB97M-V": -0.41}, "agreement": "The slab's 5 methods with dispersion agree on the sign, and span 0.37 eV, or 84% of r²SCAN+rVV10's value."}, {"quantity": "reaction energy with the by-product in the gas, from the reactants apart", "eV": {"r²SCAN+rVV10": 1.26, "HSE06-D3(BJ)": 1.17, "optB88-vdW": 0.96, "rev-vdW-DF2": 1.22, "ωB97M-V": 1.17}, "agreement": "The slab's 5 methods with dispersion agree on the sign, and span 0.30 eV, or 24% of r²SCAN+rVV10's value."}, {"quantity": "the same, with the product in its settled form", "eV": {"r²SCAN+rVV10": 1.08, "HSE06-D3(BJ)": 0.98, "optB88-vdW": 0.87, "rev-vdW-DF2": 1.1, "ωB97M-V": 0.94}, "agreement": "The slab's 5 methods with dispersion agree on the sign, and span 0.23 eV, or 21% of r²SCAN+rVV10's value."}, {"quantity": "desorption energy of the by-product, which includes the surface's relaxation afterwards, with no barrier searched for", "eV": {"r²SCAN+rVV10": 1.7, "HSE06-D3(BJ)": 1.48, "optB88-vdW": 1.59, "rev-vdW-DF2": 1.48, "ωB97M-V": 1.58}, "agreement": "The slab's 5 methods with dispersion agree on the sign, and span 0.22 eV, or 13% of r²SCAN+rVV10's value."}], "states": [{"state": "the path's start", "is": "a minimum", "energy_eV": -0.95, "lengths_Å": {"H144–C168": 2.57, "Ru151–O141": 3.31, "O141–H144": 0.99, "Ru151–O135": 5.56, "Ru151–C168": 2.17, "Ru151–C169": 2.16, "Ru151–C171": 2.18, "Ru151–C172": 2.15, "Ru151–C174": 2.18}, "bonded_neighbours_Å": {"O135": "H138 0.97, Si87 1.64", "O141": "H144 0.99, Si90 1.62", "H144": "O141 0.99", "Ru151": "10 C at 2.15 to 2.24", "C168": "H176 1.08, H175 1.09, C169 1.43, Ru151 2.17", "C169": "C168 1.43, C171 1.43, C170 1.50, Ru151 2.16", "C171": "H180 1.09, C172 1.43, C169 1.43, Ru151 2.18", "C172": "C171 1.43, C174 1.43, C173 1.50, Ru151 2.15", "C174": "H184 1.09, H185 1.09, C172 1.43, Ru151 2.18"}, "bader_charges_e": {"O135": -1.47, "O141": -1.5, "H144": 0.61, "Ru151": 0.7, "C168": -0.12, "C169": -0.07, "C171": -0.11, "C172": -0.07, "C174": -0.15, "sum over the atoms from the gas": 0.09}, "gap_eV": {"r²SCAN+rVV10": 3.86, "HSE06-D3(BJ)": 4.28}, "dipole_e_Å": -0.38}, {"state": "saddle 1", "is": "a saddle", "energy_eV": -0.13, "lengths_Å": {"H144–C168": 1.31, "Ru151–O141": 3.15, "O141–H144": 1.54, "Ru151–O135": 5.45, "Ru151–C168": 2.26, "Ru151–C169": 2.14, "Ru151–C171": 2.18, "Ru151–C172": 2.18, "Ru151–C174": 2.18}, "angles_deg": {"O141–H144–C168": 141, "Ru151–C168–H144": 58, "H144–O141–Ru151": 27, "C168–Ru151–O141": 57, "C169–Ru151–O141": 96, "C171–Ru151–O141": 120, "C172–Ru151–O141": 112, "C174–Ru151–O141": 77}, "imaginary_wavenumber_per_cm": 410, "bonded_neighbours_Å": {"O135": "H138 0.97, Si87 1.64", "O141": "Si90 1.58", "H144": "C168 1.31, Ru151 1.91", "Ru151": "H144 1.91, 10 C at 2.14 to 2.26", "C168": "H175 1.09, H176 1.09, H144 1.31, C169 1.46, Ru151 2.26", "C169": "C171 1.42, C168 1.46, C170 1.50, Ru151 2.14", "C171": "H180 1.09, C169 1.42, C172 1.43, Ru151 2.18", "C172": "C174 1.42, C171 1.43, C173 1.50, Ru151 2.18", "C174": "H184 1.08, H185 1.09, C172 1.42, Ru151 2.18"}, "bader_charges_e": {"O135": -1.47, "O141": -1.55, "H144": 0.27, "Ru151": 0.8, "C168": -0.17, "C169": -0.08, "C171": -0.1, "C172": -0.07, "C174": -0.1}, "gap_eV": {"r²SCAN+rVV10": 3.26, "HSE06-D3(BJ)": 4.35}, "dipole_e_Å": 0.31}, {"state": "intermediate 1", "is": "a minimum", "energy_eV": -0.14, "lengths_Å": {"H144–C168": 1.22, "Ru151–O141": 3.22, "O141–H144": 1.76, "Ru151–O135": 5.54, "Ru151–C168": 2.29, "Ru151–C169": 2.14, "Ru151–C171": 2.19, "Ru151–C172": 2.18, "Ru151–C174": 2.18}, "other_bonds_since_the_reactants": "H144–Ru151 formed"}, {"state": "saddle 2", "is": "a saddle", "energy_eV": 0.08, "lengths_Å": {"H144–C168": 1.12, "Ru151–O141": 2.86, "O141–H144": 1.98, "Ru151–O135": 5.2, "Ru151–C168": 2.69, "Ru151–C169": 2.19, "Ru151–C171": 2.17, "Ru151–C172": 2.2, "Ru151–C174": 2.18}, "angles_deg": {"O141–H144–C168": 177, "Ru151–C168–H144": 60, "H144–O141–Ru151": 55, "C168–Ru151–O141": 68, "C169–Ru151–O141": 101, "C171–Ru151–O141": 126, "C172–Ru151–O141": 114, "C174–Ru151–O141": 79}, "imaginary_wavenumber_per_cm": 79, "bonded_neighbours_Å": {"O135": "H138 0.98, Si87 1.64", "O141": "Si90 1.58", "H144": "C168 1.12", "Ru151": "9 C at 2.11 to 2.24", "C168": "H175 1.09, H176 1.09, H144 1.12, C169 1.50", "C169": "C171 1.41, C168 1.50, C170 1.50, Ru151 2.19", "C171": "H180 1.09, C169 1.41, C172 1.43, Ru151 2.17", "C172": "C174 1.41, C171 1.43, C173 1.50, Ru151 2.20", "C174": "H184 1.08, H185 1.08, C172 1.41, Ru151 2.18"}, "bader_charges_e": {"O135": -1.47, "O141": -1.57, "H144": 0.1, "Ru151": 0.84, "C168": -0.05, "C169": -0.08, "C171": -0.1, "C172": -0.07, "C174": -0.12}, "gap_eV": {"r²SCAN+rVV10": 2.23, "HSE06-D3(BJ)": 3.31}, "dipole_e_Å": 0.39}, {"state": "the path's end", "is": "a minimum", "energy_eV": -0.44, "lengths_Å": {"H144–C168": 1.09, "Ru151–O141": 2.23, "O141–H144": 2.39, "Ru151–O135": 4.94, "Ru151–C168": 3.15, "Ru151–C169": 2.27, "Ru151–C171": 2.16, "Ru151–C172": 2.18, "Ru151–C174": 2.17}, "bonded_neighbours_Å": {"O135": "H138 0.98, Si87 1.64", "O141": "Si90 1.60, Ru151 2.23", "H144": "C168 1.09", "Ru151": "9 C at 2.16 to 2.29, O141 2.23", "C168": "H176 1.08, H144 1.09, H175 1.10, C169 1.50", "C169": "C171 1.41, C168 1.50, C170 1.51, Ru151 2.27", "C171": "H180 1.09, C169 1.41, C172 1.43, Ru151 2.16", "C172": "C174 1.41, C171 1.43, C173 1.50, Ru151 2.18", "C174": "H184 1.08, H185 1.08, C172 1.41, Ru151 2.17"}, "bader_charges_e": {"O135": -1.47, "O141": -1.51, "H144": 0.02, "Ru151": 0.92, "C168": 0.05, "C169": -0.06, "C171": -0.1, "C172": -0.08, "C174": -0.11}, "gap_eV": {"r²SCAN+rVV10": 2.79, "HSE06-D3(BJ)": 3.92}, "dipole_e_Å": 0.01}, {"state": "the surface after the step", "is": "a minimum", "lengths_Å": {"Ru151–O141": 1.91, "Ru151–O135": 5.27}, "bonded_neighbours_Å": {"O135": "H138 0.97, Si87 1.63", "O141": "Si90 1.61, Ru151 1.91", "Ru151": "O141 1.91, C152 2.10, C158 2.11, C153 2.12, C157 2.12, C156 2.13"}, "bader_charges_e": {"O135": -1.47, "O141": -1.47, "Ru151": 0.71}, "gap_eV": {"r²SCAN+rVV10": 2.36, "HSE06-D3(BJ)": 3.59}, "band_edges_from_the_vacuum_eV": {"r²SCAN+rVV10": {"highest_filled": -4.92, "lowest_empty": -2.57}, "HSE06-D3(BJ)": {"highest_filled": -5.6, "lowest_empty": -2.01}}, "dipole_e_Å": -0.53}, {"state": "the leaving gas", "is": "a molecule of C₇H₁₂", "lengths_Å": {"H144–C168": 1.09}, "bonded_neighbours_Å": {"H144": "C168 1.09", "C168": "H176 1.09, H175 1.09, H144 1.09, C169 1.50", "C169": "C171 1.34, C170 1.50, C168 1.50", "C171": "H180 1.09, C169 1.34, C172 1.46", "C172": "C174 1.34, C171 1.46, C173 1.50", "C174": "H184 1.08, H185 1.08, C172 1.34"}, "bader_charges_e": {"H144": 0.0, "C168": 0.04, "C169": -0.01, "C171": -0.04, "C172": -0.01, "C174": -0.05}, "homo_lumo_gap_eV": {"r²SCAN+rVV10": 4.32, "HSE06-D3(BJ)": 5.13}}, {"state": "the settled product", "bonded_neighbours_Å": {"O135": "H138 0.98, Si87 1.63", "O141": "Si90 1.60, Ru151 2.05", "Ru151": "O141 2.05, C156 2.10, C153 2.10, C157 2.10, C152 2.10, C158 2.15, N96 2.39"}, "bader_charges_e": {"O135": -1.48, "O141": -1.49, "Ru151": 0.75}, "gap_eV": {"r²SCAN+rVV10": 2.31, "HSE06-D3(BJ)": 3.64}, "dipole_e_Å": -0.84}], "vibrations_at_its_top": {"method": "r²SCAN+rVV10, harmonic, with imaginary wavenumbers written as negative", "moving_atoms": "C14H21ORu", "zero_point_energy_less_the_reactants_eV": 0.02, "wavenumbers_per_cm": [3237, 3228, 3219, 3210, 3194, 3146, 3126, 3118, 3112, 3107, 3106, 3098, 3085, 3073, 3071, 3048, 3029, 3020, 3018, 3001, 2727, 1529, 1514, 1508, 1492, 1486, 1485, 1484, 1482, 1476, 1473, 1471, 1453, 1428, 1425, 1405, 1396, 1393, 1390, 1385, 1382, 1362, 1333, 1291, 1284, 1255, 1232, 1187, 1090, 1080, 1075, 1072, 1064, 1054, 1046, 1025, 1011, 1007, 1000, 986, 982, 943, 933, 924, 920, 901, 876, 875, 847, 838, 828, 820, 794, 747, 674, 611, 600, 593, 570, 486, 480, 447, 436, 420, 410, 368, 350, 342, 339, 328, 314, 276, 255, 238, 228, 223, 217, 190, 177, 151, 134, 120, 94, 85, 76, 59, 46, 29, 26, 22, -138]}, "positions_Å": {"saddle 2": "Si87 8.12 6.02 13.01; Si90 10.51 7.87 13.09; O135 8.62 5.16 14.31; H138 8.46 4.21 14.17; O141 10.97 8.78 14.30; H144 12.23 8.02 15.63; Ru151 10.71 8.99 17.14; C152 10.32 10.96 16.13; C153 11.08 11.18 17.32; C154 12.36 11.96 17.39; C155 12.09 13.46 17.37; C156 10.31 10.65 18.40; C157 9.08 10.12 17.86; C158 9.09 10.32 16.44; H159 10.70 11.16 15.14; H160 12.90 11.69 18.30; H161 12.99 11.70 16.54; H162 13.02 14.02 17.36; H163 11.50 13.77 18.24; H164 11.52 13.74 16.47; H165 10.58 10.68 19.44; H166 8.28 9.67 18.42; H167 8.32 10.01 15.75; C168 12.89 7.59 16.41; C169 12.59 8.08 17.80; C170 13.71 8.81 18.48; C171 11.53 7.61 18.60; C172 10.26 7.10 18.15; C173 9.19 6.91 19.20; C174 9.93 6.98 16.79; H175 13.90 7.89 16.13; H176 12.80 6.50 16.33; H177 14.12 9.58 17.82; H178 14.52 8.12 18.71; H179 13.38 9.28 19.41; H180 11.57 7.87 19.65; H181 9.31 7.59 20.04; H182 9.25 5.89 19.58; H183 8.20 7.04 18.77; H184 10.63 6.67 16.04; H185 8.89 6.80 16.53", "the surface after the step": "Si87 8.11 6.01 13.01; Si90 10.47 7.82 13.03; O135 8.63 5.17 14.31; H138 8.46 4.22 14.22; O141 10.93 8.64 14.34; Ru151 11.01 9.57 16.01; C152 11.32 11.56 16.58; C153 12.31 10.74 17.20; C154 13.79 10.84 17.02; C155 14.39 11.94 17.90; C156 11.61 9.81 18.04; C157 10.21 10.04 17.92; C158 10.02 11.13 17.02; H159 11.53 12.36 15.88; H160 14.25 9.87 17.25; H161 14.00 11.06 15.97; H162 15.46 12.00 17.74; H163 14.20 11.76 18.95; H164 13.96 12.91 17.64; H165 12.07 9.01 18.60; H166 9.43 9.46 18.38; H167 9.08 11.55 16.70"}, "notes_on_the_results": {"doubts": ["Its rate has the by-product leave before the product takes its settled form. If the two go together, the reaction may last more readily than its rate says, by up to 1.7 decades in r²SCAN+rVV10 at 250 °C."]}}, {"sort": "exchange of its EtCp with the face's O–H", "equation": "O–H* + Ru(EtCp)(dmpd) → O–Ru(dmpd)* + EtCpH", "reacting_bonds": {"where_the_path's_search_began": "at an OH bonded to one Si, with that group's own hydrogen", "bonds_to_form": ["H136–C156", "Ru151–O133"], "bonds_to_break": ["O133–H136"], "bonds_free_to_break_or_stay": ["Ru151–C152", "Ru151–C153", "Ru151–C156", "Ru151–C157", "Ru151–C158"]}, "outcome": "One saddle was found on the path. DFT relaxed another start at this site to a minimum with the by-product still adsorbed, and that gives the products on the surface. No way to it was joined.", "values": [{"quantity": "barrier, from the bound molecule to the highest saddle", "eV": {"r²SCAN+rVV10": 1.71, "HSE06-D3(BJ)": 1.89, "optB88-vdW": 1.52, "rev-vdW-DF2": 1.57, "ωB97M-V": 2.01}, "agreement": "The slab's 5 methods with dispersion span 0.49 eV, or 29% of r²SCAN+rVV10's value."}, {"quantity": "energy of the highest saddle, from the reactants apart", "eV": {"r²SCAN+rVV10": 0.7, "HSE06-D3(BJ)": 0.84, "optB88-vdW": 0.38, "rev-vdW-DF2": 0.7, "ωB97M-V": 0.91}, "agreement": "The slab's 5 methods with dispersion agree on the sign, and span 0.53 eV, or 76% of r²SCAN+rVV10's value."}, {"quantity": "reaction energy with all the products on the surface, from the reactants apart", "eV": {"r²SCAN+rVV10": 0.1, "HSE06-D3(BJ)": 0.31, "optB88-vdW": -0.16, "rev-vdW-DF2": 0.2, "ωB97M-V": 0.28}, "agreement": "The slab's 5 methods with dispersion disagree on the sign, and span 0.47 eV, or 470% of r²SCAN+rVV10's value."}, {"quantity": "reaction energy with the by-product in the gas, from the reactants apart", "eV": {"r²SCAN+rVV10": 1.56, "HSE06-D3(BJ)": 1.51, "optB88-vdW": 1.28, "rev-vdW-DF2": 1.52, "ωB97M-V": 1.65}, "agreement": "The slab's 5 methods with dispersion agree on the sign, and span 0.37 eV, or 24% of r²SCAN+rVV10's value."}, {"quantity": "desorption energy of the by-product, which includes the surface's relaxation afterwards, with no barrier searched for", "eV": {"r²SCAN+rVV10": 1.46, "HSE06-D3(BJ)": 1.2, "optB88-vdW": 1.43, "rev-vdW-DF2": 1.31, "ωB97M-V": 1.37}, "agreement": "The slab's 5 methods with dispersion agree on the sign, and span 0.26 eV, or 18% of r²SCAN+rVV10's value."}], "states": [{"state": "the saddle", "is": "a saddle", "energy_eV": 0.7, "lengths_Å": {"H136–C156": 1.12, "Ru151–O133": 2.99, "O133–H136": 1.91, "Ru151–C152": 2.23, "Ru151–C153": 2.24, "Ru151–C156": 2.41, "Ru151–C157": 2.19, "Ru151–C158": 2.2}, "angles_deg": {"O133–H136–C156": 159, "Ru151–C156–H136": 75, "H136–O133–Ru151": 52, "C152–Ru151–O133": 118, "C153–Ru151–O133": 81, "C156–Ru151–O133": 66, "C157–Ru151–O133": 93, "C158–Ru151–O133": 127}, "imaginary_wavenumber_per_cm": 149, "bonded_neighbours_Å": {"O133": "Si85 1.58", "H136": "C156 1.12", "Ru151": "10 C at 2.14 to 2.41", "C152": "H159 1.08, C153 1.40, C158 1.43, Ru151 2.23", "C153": "C152 1.40, C154 1.49, C156 1.51, Ru151 2.24", "C156": "H165 1.10, H136 1.12, C157 1.50, C153 1.51, Ru151 2.41", "C157": "H166 1.08, C158 1.41, C156 1.50, Ru151 2.19", "C158": "H167 1.08, C157 1.41, C152 1.43, Ru151 2.20"}, "bader_charges_e": {"O133": -1.56, "H136": 0.14, "Ru151": 0.83, "C152": -0.09, "C153": -0.1, "C156": -0.07, "C157": -0.12, "C158": -0.08}, "gap_eV": {"r²SCAN+rVV10": 2.34, "HSE06-D3(BJ)": 3.36}, "dipole_e_Å": 0.5}, {"state": "the surface after the step", "is": "a minimum", "lengths_Å": {"Ru151–O133": 1.96}, "bonded_neighbours_Å": {"O133": "Si85 1.62, Ru151 1.96", "Ru151": "O133 1.96, C174 2.06, C168 2.07, C172 2.11, C169 2.12, C171 2.18"}, "bader_charges_e": {"O133": -1.46, "Ru151": 0.82}, "gap_eV": {"r²SCAN+rVV10": 2.22, "HSE06-D3(BJ)": 3.6}, "band_edges_from_the_vacuum_eV": {"r²SCAN+rVV10": {"highest_filled": -4.66, "lowest_empty": -2.44}, "HSE06-D3(BJ)": {"highest_filled": -5.5, "lowest_empty": -1.9}}, "dipole_e_Å": -0.43}, {"state": "the products together on the surface", "bonded_neighbours_Å": {"O133": "Si85 1.60, Ru151 2.21", "H136": "C156 1.09", "Ru151": "9 C at 2.17 to 2.30, O133 2.21", "C152": "H159 1.08, C153 1.41, C158 1.43, Ru151 2.18", "C153": "C152 1.41, C154 1.50, C156 1.53, Ru151 2.27", "C156": "H136 1.09, H165 1.10, C157 1.51, C153 1.53", "C157": "H166 1.08, C158 1.40, C156 1.51, Ru151 2.30", "C158": "H167 1.08, C157 1.40, C152 1.43, Ru151 2.21"}, "bader_charges_e": {"O133": -1.5, "H136": 0.01, "Ru151": 0.94, "C152": -0.11, "C153": -0.1, "C156": 0.08, "C157": -0.1, "C158": -0.1}, "gap_eV": {"r²SCAN+rVV10": 3.24, "HSE06-D3(BJ)": 4.32}, "dipole_e_Å": 0.11}]}], "other_sorts_that_were_searched": [{"sort": "exchange of its dmpd with the face's N–H", "equation": "N–H* + Ru(EtCp)(dmpd) → N–Ru(EtCp)* + Hdmpd", "outcome": "The potential ranked it behind those above, so DFT didn't follow it."}, {"sort": "exchange of its EtCp with the face's N–H", "equation": "N–H* + Ru(EtCp)(dmpd) → N–Ru(dmpd)* + EtCpH", "outcome": "The potential ranked it behind those above, so DFT didn't follow it."}], "rates": {"about": "Rates are by transition-state theory, from each named method's energies on r²SCAN+rVV10's structures, with a value for each temperature. The spread is the range of the methods' logarithms. rev-vdW-DF2 and optB88-vdW are close kin, so their agreement shows little. Gases are ideal, with their translation, rigid rotation, symmetry number and spin. Calculated vibrations are r²SCAN+rVV10's harmonic ones, of the whole molecule and of the surface's light atoms that it engages. A small imaginary one counts as real, and any under 50 cm⁻¹ is raised to that. Every site is taken to cover 0.2 nm², to match the calculated one, to ignore its neighbours and to trap each molecule that strikes it while it's empty. Desorption follows from that by detailed balance. “At once” marks a constant over kT/h, about 10¹³ s⁻¹, where this theory fails and no spread is given. A reaction's rate is how fast an unreacted site is converted for good, if that were its only reaction. A product can fall back until its by-product leaves, or until a further step uses it up, which is assumed to take a second. Only the time that a site spends unreacted is counted, so a rate can exceed that step's. The rate includes the wait for a molecule, so it can't exceed the collisions, and methods that all reach that limit may still differ on the barrier. Tunnelling, other conformers and a weakly bound molecule's free gliding are left out, so the spread isn't the whole error. These are single steps on an ideal face, and not rates of growth.", "celsius": [150, 250, 350, 450], "gas_pressure_Pa": 10, "log10_collisions_with_a_site_per_second": [4.2, 4.1, 4.1, 4.1], "the_whole_molecule": {"vibrations": "calculated", "entropy_of_adsorption_J_per_mol_K_at_250_C_and_1_bar": -193, "desorption": {"log10_prefactor_per_second_at_250_C": 18.0, "arrhenius_activation_energy_eV_at_250_C": {"r²SCAN+rVV10": 0.88, "rev-vdW-DF2": 0.75, "optB88-vdW": 1.01, "HSE06-D3(BJ)": 0.93, "ωB97M-V": 0.98}, "log10_rate_constant_per_second": {"r²SCAN+rVV10": [7.4, 9.5, 10.8, 11.8], "rev-vdW-DF2": [9.1, 10.8, 11.9, 12.7], "optB88-vdW": [5.9, 8.2, 9.8, 10.9], "HSE06-D3(BJ)": [6.9, 9.0, 10.4, 11.4], "ωB97M-V": [6.3, 8.6, 10.1, 11.1], "spread": [3.2, 2.6, 2.1, 1.8]}}, "log10_share_of_sites_taken_if_it_did_not_react": {"r²SCAN+rVV10": [-3.2, -5.3, -6.7, -7.7], "rev-vdW-DF2": [-4.9, -6.7, -7.8, -8.7], "optB88-vdW": [-1.7, -4.1, -5.7, -6.8], "HSE06-D3(BJ)": [-2.7, -4.9, -6.3, -7.4], "ωB97M-V": [-2.2, -4.4, -6.0, -7.1], "spread": [3.2, 2.6, 2.1, 1.9]}}, "reactions": [{"equation": "O–H* + Ru(EtCp)(dmpd) → O–Ru(EtCp)* + Hdmpd", "vibrations": "calculated", "over_its_transition_state_from_the_bound_molecule": {"log10_prefactor_per_second_at_250_C": 12.6, "arrhenius_activation_energy_eV_at_250_C": {"r²SCAN+rVV10": 1.08, "rev-vdW-DF2": 1.01, "optB88-vdW": 0.96, "HSE06-D3(BJ)": 1.18, "ωB97M-V": 1.26}, "log10_rate_constant_per_second": {"r²SCAN+rVV10": [-0.3, 2.2, 3.9, 5.1], "rev-vdW-DF2": [0.5, 2.8, 4.4, 5.5], "optB88-vdW": [1.1, 3.3, 4.8, 5.9], "HSE06-D3(BJ)": [-1.4, 1.2, 3.1, 4.4], "ωB97M-V": [-2.4, 0.5, 2.4, 3.8], "spread": [3.5, 2.8, 2.4, 2.1]}}, "log10_reverse_rate_constant_per_second": {"r²SCAN+rVV10": [7.8, 8.9, 9.7, 10.2], "rev-vdW-DF2": [9.1, 10.0, 10.5, 11.0], "optB88-vdW": [8.5, 9.4, 10.1, 10.6], "HSE06-D3(BJ)": [8.8, 9.7, 10.3, 10.8], "ωB97M-V": [7.1, 8.3, 9.2, 9.8], "spread": [2.0, 1.7, 1.3, 1.2]}, "desorption_of_its_by_product": {"log10_prefactor_per_second_at_250_C": 20.9, "arrhenius_activation_energy_eV_at_250_C": {"r²SCAN+rVV10": 1.57, "rev-vdW-DF2": 1.35, "optB88-vdW": 1.46, "HSE06-D3(BJ)": 1.35, "ωB97M-V": 1.45}, "log10_rate_constant_per_second": {"r²SCAN+rVV10": [2.2, 5.8, 8.2, 9.9], "rev-vdW-DF2": [4.8, 7.9, 10.0, 11.5], "optB88-vdW": [3.5, 6.9, 9.1, 10.7], "HSE06-D3(BJ)": [4.8, 7.9, 10.0, 11.5], "ωB97M-V": [3.6, 6.9, 9.1, 10.7], "spread": [2.6, 2.1, 1.8, 1.6]}}, "log10_chance_that_a_colliding_molecule_reacts_before_it_leaves": {"r²SCAN+rVV10": [-13.3, -10.4, -8.4, -7.2], "rev-vdW-DF2": [-12.8, -10.0, -8.2, -7.3], "optB88-vdW": [-9.7, -7.5, -6.0, -5.2], "HSE06-D3(BJ)": [-12.2, -9.5, -7.9, -7.1], "ωB97M-V": [-12.2, -9.5, -8.0, -7.4], "spread": [3.6, 2.9, 2.4, 2.2]}, "log10_rate_per_site_per_second_if_it_were_the_only_reaction": {"r²SCAN+rVV10": [-9.2, -6.3, -4.3, -3.1], "rev-vdW-DF2": [-8.7, -5.9, -4.1, -3.3], "optB88-vdW": [-5.5, -3.3, -1.9, -1.2], "HSE06-D3(BJ)": [-8.1, -5.4, -3.8, -3.1], "ωB97M-V": [-8.1, -5.4, -3.9, -3.3], "spread": [3.7, 3.0, 2.4, 2.1]}}, {"equation": "O–H* + Ru(EtCp)(dmpd) → O–Ru(dmpd)* + EtCpH", "vibrations": "calculated", "over_its_transition_state_from_the_bound_molecule": {"log10_prefactor_per_second_at_250_C": 12.7, "log10_rate_constant_per_second": {"r²SCAN+rVV10": [-7.3, -3.5, -0.9, 1.0], "rev-vdW-DF2": [-5.6, -2.1, 0.3, 2.0], "optB88-vdW": [-5.0, -1.6, 0.7, 2.4], "HSE06-D3(BJ)": [-9.4, -5.2, -2.3, -0.2], "ωB97M-V": [-10.8, -6.3, -3.3, -1.1], "spread": [5.8, 4.7, 4.0, 3.5]}}, "log10_rate_per_site_per_second_if_it_were_the_only_reaction": {"r²SCAN+rVV10": [-13.6, -10.1, -7.9, -6.8], "rev-vdW-DF2": [-13.0, -9.6, -7.7, -6.7], "optB88-vdW": [-10.2, -7.3, -5.5, -4.6], "HSE06-D3(BJ)": [-13.0, -10.2, -8.7, -7.6], "ωB97M-V": [-14.6, -11.1, -9.3, -8.1], "spread": [4.4, 3.8, 3.8, 3.5]}}]}, "notes_on_the_results": {"doubts": ["The crystal's own narrow channels run straight through the slab, to its held back. Its lowest empty level lies at its back."]}, "run_times": ["placing of the adsorbate's starts, by geometry alone: 10 s on 4 vCPUs (Intel Xeon).", "relaxations with a learned potential, and not DFT, 2 runs (185 atoms): 2 to 64 s each on one shared H100.", "anneals by molecular dynamics, and relaxations with a learned potential, and not DFT, 5 runs (166 to 185 atoms): 34 to 82 s each on one shared H100.", "search for poses with the learned potential PET-MAD-S 1.6.0 and D3 (185 atoms): 1,841 s on 16 vCPUs (AMD EPYC).", "r²SCAN+rVV10 relaxation, with the learned potential PET-MAD choosing the steps, 24 runs (150 to 185 atoms): 42 to 371 s each on 16 vCPUs (AMD EPYC, Intel Xeon).", "r²SCAN+rVV10 single point, with a search for lower electronic states, 33 runs (150 to 185 atoms): 46 to 501 s each on 16 vCPUs (AMD EPYC, Intel Xeon).", "r²SCAN+rVV10 relaxation of a molecule in the DFT code, with the learned potential PET-MAD choosing the steps (35 atoms): 44 s on 16 vCPUs (AMD EPYC).", "r²SCAN+rVV10 single point of a molecule in the DFT code, with a search for lower electronic states (35 atoms): 50 s on 16 vCPUs (AMD EPYC).", "search for the step's paths with the learned potential PET-MAD and D3(BJ), 4 runs (185 atoms): 7,004 to 11,228 s each on 32 vCPUs (Intel Xeon).", "first guesses at the step's saddles with the learned potential PET-MAD and D3(BJ), 4 runs (185 atoms): 552 to 809 s each on 16 vCPUs (AMD EPYC).", "searches for saddles and their ends with a learned potential, and not DFT, 12 runs (185 atoms): 25 to 953 s each on one shared H100.", "turning groups about their bonds, with no energies, 4 runs: 3 to 4 s each on 4 vCPUs (AMD EPYC).", "checks of the proposed structures with the learned potential PET-MAD and D3(BJ), 4 runs (185 atoms): 440 to 640 s each on 8 vCPUs (AMD EPYC, Intel Xeon).", "r²SCAN+rVV10 search for saddles and their ends in the DFT code, with the learned potential PET-MAD choosing the steps, 4 runs (185 atoms): 1,193 to 5,533 s each on 32 vCPUs (AMD EPYC, Intel Xeon).", "r²SCAN+rVV10 relaxation of a molecule in the DFT code, with the learned potential PET-MAD choosing the steps, 4 runs (17 to 19 atoms): 24 to 95 s each on 8 vCPUs (AMD EPYC, Intel Xeon).", "r²SCAN+rVV10 single point of a molecule in the DFT code, with a search for lower electronic states, 4 runs (17 to 19 atoms): 46 to 160 s each on 8 vCPUs (AMD EPYC, Intel Xeon).", "rev-vdW-DF2 single point of a molecule in the DFT code, with a search for lower electronic states (35 atoms): 26 s on 16 vCPUs (AMD EPYC).", "optB88-vdW single point of a molecule in the DFT code, with a search for lower electronic states (35 atoms): 31 s on 16 vCPUs (AMD EPYC).", "HSE06-D3(BJ) single point of a molecule in the DFT code, with a search for lower electronic states (35 atoms): 14 s on one H100.", "ωB97M-V single point of a molecule in the DFT code, with a search for lower electronic states (35 atoms): 19 s on one H200.", "rev-vdW-DF2 single point of a molecule in the DFT code, with a search for lower electronic states, 4 runs (17 to 19 atoms): 26 to 82 s each on 8 vCPUs (AMD EPYC, Intel Xeon).", "optB88-vdW single point of a molecule in the DFT code, with a search for lower electronic states, 4 runs (17 to 19 atoms): 19 to 83 s each on 8 vCPUs (AMD EPYC, Intel Xeon).", "HSE06-D3(BJ) single point of a molecule in the DFT code, with a search for lower electronic states, 3 runs (17 to 19 atoms): 27 to 46 s each on 8 vCPUs (AMD EPYC, Intel Xeon).", "ωB97M-V single point of a molecule in the DFT code, with a search for lower electronic states, 3 runs (17 to 19 atoms): 212 to 286 s each on 8 vCPUs (Intel Xeon).", "rev-vdW-DF2 single point, with a search for lower electronic states, 3 runs (150 to 185 atoms): 41 to 67 s each on 16 vCPUs (AMD EPYC).", "optB88-vdW single point, with a search for lower electronic states, 3 runs (150 to 185 atoms): 40 to 54 s each on 16 vCPUs (AMD EPYC).", "HSE06-D3(BJ) single point, with a search for lower electronic states (150 atoms): 17 s on one H200.", "ωB97M-V single point, with a search for lower electronic states (150 atoms): 26 s on one H200.", "rev-vdW-DF2 single points on 5 structures in the DFT code, with a search for lower electronic states (185 atoms): 628 s on 16 vCPUs (Intel Xeon).", "optB88-vdW single points on 5 structures in the DFT code, with a search for lower electronic states (185 atoms): 283 s on 16 vCPUs (AMD EPYC).", "HSE06-D3(BJ) single points on 5 structures in the DFT code, with a search for lower electronic states (185 atoms): 1,519 s on 16 vCPUs (AMD EPYC).", "a run of the DFT code that needed more memory, 5 runs (166 to 168 atoms): 539 to 1,504 s each on 16 vCPUs (AMD EPYC, Intel Xeon).", "ωB97M-V single points on 5 structures in the DFT code, with a search for lower electronic states (185 atoms): 14,230 s on 32 vCPUs (Intel Xeon).", "rev-vdW-DF2 single points on 4 structures in the DFT code, with a search for lower electronic states, 3 runs (185 atoms): 265 to 647 s each on 16 vCPUs (AMD EPYC, Intel Xeon).", "optB88-vdW single points on 4 structures in the DFT code, with a search for lower electronic states, 3 runs (185 atoms): 341 to 374 s each on 16 vCPUs (AMD EPYC, Intel Xeon).", "HSE06-D3(BJ) single points on 4 structures in the DFT code, with a search for lower electronic states, 3 runs (185 atoms): 1,548 to 3,592 s each on 16 vCPUs (AMD EPYC, Intel Xeon).", "ωB97M-V single points on 4 structures in the DFT code, with a search for lower electronic states, 3 runs (185 atoms): 2,445 to 4,965 s each on 32 vCPUs (AMD EPYC, Intel Xeon).", "HSE06-D3(BJ) single point of a molecule in the DFT code, with a search for lower electronic states (19 atoms): 26 s on 16 vCPUs (AMD EPYC).", "ωB97M-V single point of a molecule in the DFT code, with a search for lower electronic states (19 atoms): 106 s on 16 vCPUs (Intel Xeon).", "r²SCAN+rVV10 force constants by finite differences in the DFT code, 40 runs (35 to 185 atoms): 175 to 2,073 s each on 16 vCPUs (AMD EPYC, Intel Xeon).", "r²SCAN+rVV10 force constants by finite differences in the DFT code, 2 runs (17 to 19 atoms): 899 to 1,191 s each on 8 vCPUs (Intel Xeon).", "HSE06-D3(BJ) single point, with a search for lower electronic states, 2 runs (166 to 185 atoms): 236 to 421 s each on 16 vCPUs (AMD EPYC).", "ωB97M-V single point, with a search for lower electronic states (166 atoms): 803 s on 32 vCPUs (AMD EPYC).", "ωB97M-V single point, with a search for lower electronic states (185 atoms): 864 s on 16 vCPUs (AMD EPYC)."]}